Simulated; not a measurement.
{"formula": "LiNiBO3", "space_group": "P-1", "property": "relaxed structure and formation energy", "method": {"name": "r²SCAN+U (U = 2.4 eV on Ni)", "program": "dft", "known_error": "On oxides and halides with a U in our tests, it missed measured formation enthalpies by 0.03 eV per atom and volumes by 1% on average. Its competing phases and elements may have used any of our builds. Put on one zero, their energies agreed within 0.13 meV per atom in nine of ten, but about one magnetic run in fifty ended in another state."}, "notes": ["A learned potential took the relaxation's first steps, and DFT finished it. No distortion of lower symmetry was looked for, except any that an order of spins or orbitals brings, so the crystal may be unstable against one.", "The hull is built from a list of measured and predicted phases of these elements, in the same method. Most of those were relaxed by a learned potential and then loosely by DFT, which in a few left the potential's cell as it was.", "The energies of the metals with a U, and of O₂, F₂ and Cl₂, each have a shift that is fitted to measured formation enthalpies.", "A label such as O1 counts that element's sites, in the structure's order.", "The formation energy is relative to bcc Li, Ni's fitted energy, α-rhombohedral B and O₂'s fitted energy.", "The relaxed crystal is itself among the listed phases, one from the Materials Project.", "Its gap is called direct or indirect in the zone of the magnetic cell, which is twice as large as the crystal's primitive cell and folds its bands.", "In our tests on oxides of divalent Mn or Ni, the gap in r²SCAN with a U was mostly too narrow, by up to 1.8 eV.", "r²SCAN+U can choose the wrong magnetic order, or give one to a crystal that really has none."], "values": {"formation_energy_eV_per_atom": -2.115, "energy_above_hull_meV_per_atom": 54, "band_gap_eV": 3.49, "gap_is_direct": false, "least_direct_gap_eV": 3.52, "density_g_per_cm3": 3.7, "volume_Å3_per_atom": 9.32, "magnetic_order": "antiferromagnetic", "kind_of_order_is_decided_in_this_method": true, "net_moment_μB_per_formula_unit": 0.0, "dimensions_of_bonding": 3, "is_polar": false, "nearest_neighbours_Å": {"B–O": 1.37, "Li–O": 1.86, "Ni–O": 2.0}, "neighbours": {"Li": "4 O (1 at 1.86, 2 at 1.93 and 1 at 2.02 Å) [LiO₄, with angles of 94 to 120°]", "Ni": "5 O at 2.00 to 2.11 Å", "B": "3 O (1 at 1.37, 1 at 1.38 and 1 at 1.39 Å)", "O1": "1 B at 1.39 Å, 1 Li at 1.86 Å and 2 Ni at 2.02 and 2.05 Å", "O2": "1 B at 1.37 Å, 2 Li at 1.93 and 2.02 Å and 1 Ni at 2.02 Å", "O3": "1 B at 1.38 Å, 1 Li at 1.93 Å and 2 Ni at 2.00 and 2.11 Å"}, "shortest_distances_of_other_pairs_Å": {"Li–Li": 2.54, "Li–Ni": 2.76, "Ni–Ni": 3.03}, "lowest_mixture_of_other_formulas": [{"formula": "LiBO2", "space_group": "I-42d", "share_of_atoms": 0.667, "formation_energy_eV_per_atom": -2.636, "structure_is_from": "the Materials Project"}, {"formula": "NiO", "space_group": "Fm-3m", "share_of_atoms": 0.333, "formation_energy_eV_per_atom": -1.234, "structure_is_from": "the Materials Project"}], "energy_above_that_mixture_meV_per_atom": 54}, "structure": {"cell": {"a": 4.808, "b": 5.099, "c": 5.792, "alpha": 94.28, "beta": 112.71, "gamma": 116.52}, "sites": [["Li", "2i", 0.0534, 0.1104, 0.3217], ["Ni", "2i", 0.3241, 0.7375, 0.2491], ["B", "2i", 0.3079, 0.5954, 0.746], ["O", "2i", 0.1255, 0.6641, 0.8524], ["O", "2i", 0.2628, 0.307, 0.7094], ["O", "2i", 0.4962, 0.1876, 0.3434]], "relaxed_in": "r²SCAN+U (U = 2.4 eV on Ni)", "before_relaxation": {"source": "a calculated one from the Materials Project", "space_group": "P-1", "cell": {"a": 4.965, "b": 5.152, "c": 5.827, "alpha": 93.33, "beta": 113.28, "gamma": 117.27}, "sites": [["Li", "2i", 0.0492, 0.1102, 0.3165], ["Ni", "2i", 0.329, 0.7368, 0.2496], ["B", "2i", 0.3114, 0.5918, 0.7451], ["O", "2i", 0.1276, 0.6531, 0.8475], ["O", "2i", 0.2686, 0.3053, 0.7074], ["O", "2i", 0.4873, 0.184, 0.3369]]}}, "notes_on_the_results": {"notes": ["Through its 4 O, Li shares edges with 1 Li and 1 Ni, and corners with 4 Ni and 4 B. Through its 5 O, Ni shares edges with 1 Li and 2 Ni, and corners with 4 Li and 5 B. Through its 3 O, B shares corners with 4 Li and 5 Ni.", "Another structure of this formula, one from the Materials Project in space group P-6, lies 19 meV per atom below the crystal. That structure has a formation energy of −2.134 eV per atom and 9.3 Å³ per atom, and is listed with 18 atoms in its primitive cell. On its own mesh of k-points, that structure's gap is 3.2 eV in r²SCAN+U (a full calculation may find another magnetic order, and a gap that differs by about 1 eV).", "Occupations of the d shells' natural orbitals, out of 1 for each spin, with U = 2.4 eV on Ni: Ni, majority 1.00 × 4, 0.99 and minority 1.00 × 2, 0.99, 0.15, 0.11."]}, "run_times": {"relaxation_and_ground_state": ["The learned potential PET-OMat, first guess at the structure, which DFT may not use (12 atoms): 9 s on 4 vCPUs (Intel Xeon).", "r²SCAN+U single point, 8 runs (12 atoms): from 9 s (60 k-points, light settings) to 24 s (4×4×4 k-mesh, spin-polarised, light settings) on 4 vCPUs (Intel Xeon), summing to 2.3 min.", "r²SCAN+U single point, 17 runs (spin-polarised): from 3 s (24 atoms, 30 k-points, light settings) to 32 s (12 atoms, 392 k-points) on 16 vCPUs, summing to 3.5 min.", "r²SCAN+U relaxation, 2 runs (spin-polarised, 7 steps): 19 s (12 atoms, 80 k-points) and 49 s (24 atoms, 192 k-points) on 16 vCPUs (Intel Xeon).", "r²SCAN+U single point with band energies, 2 runs (24 atoms, 192 k-points, spin-polarised): 38 s (bands at 59 k-points) and 72 s (bands at 189 k-points) on 16 vCPUs (Intel Xeon).", "Together these used 1.9 vCPU-hours."]}}